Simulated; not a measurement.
{"formula": "CuZnNiF6", "space_group": "P4_2nm", "property": "phonon spectrum", "method": {"name": "harmonic phonons by finite displacements in r²SCAN+U", "program": "Our DFT code for the forces and phonopy 4.13 for the interpolation, with our own scripts for the force constants and sums", "known_error": "In our tests of r²SCAN, 11 of 136 crystals with a measured structure had an imaginary mode, and in 7 crystals whose lowest mode was at 20i to 73i cm⁻¹, VASP's lay within 9 cm⁻¹ of it."}, "notes": ["The force constants are from frozen waves at 6 distinct wavevectors, on a superlattice that is at least 9 Å across.", "The LO–TO splitting is from Born charges and ε∞ found by perturbation theory in our DFT code with PBEsol+U, on the crystal as relaxed in PBEsol+U, with a U of 7 eV on Cu and 6.2 eV on Ni, so the longitudinal modes and the highest frequency are less sure than the rest.", "The optical frequencies at Γ are without the shift of the longitudinal modes.", "The zone's boundary is listed only where a wave doubles the cell.", "The forces are those of its calculated ferrimagnetic order at 0 K.", "The dispersion's lines are in the reciprocal axes of the conventional cell, and run from Γ up to the wave that doubles the primitive cell. A point with * is interpolated, which is least sure for the lowest branches, and can make a real mode imaginary. At ζ = 0 the longitudinal modes have their shift for that direction. On a superlattice under 10 Å across, a low mode with * can be off by half or more, as one was in our test of HfVGe.", "A negative frequency is an imaginary one.", "The remaining notes are on the crystal's structure and ground state.", "r²SCAN+U can choose the wrong magnetic order, or give one to a crystal that really has none."], "caution": "Some of these results are doubtful; see the notes after them.", "structure": {"cell": {"a": 4.611, "c": 9.516}, "sites": [["Cu", "2a", 0, 0, 0], ["Zn", "2a", 0, 0, 0.3319], ["Ni", "2a", 0, 0, 0.6667], ["F", "4c", 0.1979, 0.1979, 0.829], ["F", "4c", 0.2048, 0.2048, 0.5016], ["F", "4c", 0.1999, 0.1999, 0.1683]], "relaxed_in": "r²SCAN+U (U = 2.4 eV on Ni)", "starting_structure": "a calculated one from the Alexandria database"}, "values": {"has_imaginary_modes": true, "most_imaginary_frequency_cm-1": -25, "most_imaginary_at": "Z", "highest_frequency_cm-1": 550, "optical_frequencies_at_gamma_cm-1": [57, 57, 61, 98, 98, 128, 133, 133, 148, 159, 177, 177, 189, 189, 197, 201, 201, 205, 207, 207, 224, 227, 230, 238, 238, 254, 258, 268, 268, 294, 294, 321, 324, 324, 349, 359, 371, 381, 391, 404, 408, 408, 419, 419, 435, 435, 458, 469, 493, 518, 536], "highest_longitudinal_frequency_at_gamma_cm-1": 541, "frequencies_at_zone_boundary_cm-1": {"Z": [-25, -25, 51, 51, 90, 90, 108, 108, 116, 116, 133, 133, 172, 172, 179, 179, 183, 183, 193, 193, 203, 203, 215, 215, 251, 251, 252, 252, 255, 255, 260, 260, 278, 278, 332, 332, 355, 355, 373, 373, 396, 396, 407, 407, 421, 421, 434, 434, 463, 463, 480, 480, 530, 530], "A": [20, 20, 72, 72, 97, 97, 102, 102, 144, 151, 155, 158, 158, 163, 165, 165, 165, 168, 176, 180, 180, 180, 204, 204, 238, 238, 246, 254, 277, 277, 298, 298, 307, 307, 321, 327, 330, 332, 349, 349, 350, 352, 407, 407, 419, 419, 433, 433, 481, 484, 493, 500, 509, 511], "M": [24, 24, 75, 75, 89, 89, 106, 106, 112, 112, 159, 159, 164, 164, 166, 166, 178, 178, 179, 179, 208, 208, 212, 212, 226, 226, 233, 233, 262, 262, 312, 312, 317, 317, 324, 324, 333, 333, 339, 339, 350, 350, 408, 408, 418, 418, 434, 434, 483, 483, 496, 496, 510, 510], "X": [66, 66, 109, 109, 116, 116, 125, 125, 135, 135, 138, 138, 152, 152, 172, 172, 180, 180, 189, 189, 203, 203, 214, 214, 219, 219, 247, 247, 256, 256, 277, 277, 297, 297, 323, 323, 329, 329, 339, 339, 349, 349, 398, 398, 428, 428, 431, 431, 489, 489, 509, 509, 544, 544], "R": [87, 87, 104, 104, 107, 107, 123, 123, 132, 132, 153, 153, 160, 160, 173, 173, 180, 180, 191, 191, 196, 196, 205, 205, 213, 213, 247, 247, 258, 258, 284, 284, 300, 300, 312, 312, 327, 327, 346, 346, 350, 350, 407, 407, 418, 418, 433, 433, 484, 484, 522, 522, 536, 536]}, "dispersion_cm-1": {"(ζ, 0, 0)": {"ζ = 0": [0, 0, 0, 57, 57, 61, 98, 98, 128, 133, 136, 148, 159, 177, 182, 189, 189, 197, 201, 205, 207, 207, 224, 227, 229, 230, 238, 244, 254, 258, 268, 268, 294, 294, 321, 324, 324, 349, 359, 371, 381, 391, 404, 409, 410, 419, 422, 435, 458, 469, 493, 518, 536, 541], "ζ = 1/12*": [-6, 26, 33, 59, 63, 66, 97, 99, 122, 136, 137, 150, 159, 176, 180, 187, 189, 196, 203, 205, 205, 211, 217, 226, 229, 235, 238, 244, 252, 257, 267, 272, 294, 296, 320, 324, 325, 347, 357, 369, 370, 389, 391, 411, 420, 423, 427, 440, 457, 467, 493, 518, 537, 541], "ζ = 1/4*": [25, 67, 78, 87, 93, 95, 99, 109, 110, 131, 138, 149, 163, 165, 173, 176, 189, 196, 196, 197, 205, 211, 223, 225, 227, 229, 237, 242, 246, 259, 269, 281, 291, 306, 317, 325, 326, 339, 341, 346, 357, 363, 392, 417, 417, 425, 446, 451, 462, 477, 494, 517, 540, 543], "ζ = 1/2": [66, 66, 109, 109, 116, 116, 125, 125, 135, 135, 138, 138, 152, 152, 172, 172, 180, 180, 189, 189, 203, 203, 214, 214, 219, 219, 247, 247, 256, 256, 277, 277, 297, 297, 323, 323, 329, 329, 339, 339, 349, 349, 398, 398, 428, 428, 431, 431, 489, 489, 509, 509, 544, 544]}, "(ζ, ζ, 0)": {"ζ = 0": [0, 0, 0, 57, 57, 61, 98, 98, 128, 133, 136, 148, 159, 177, 182, 189, 189, 197, 201, 205, 207, 207, 224, 227, 229, 230, 238, 244, 254, 258, 268, 268, 294, 294, 321, 324, 324, 349, 359, 371, 381, 391, 404, 409, 410, 419, 422, 435, 458, 469, 493, 518, 536, 541], "ζ = 1/24*": [-5, 10, 28, 57, 61, 63, 98, 98, 124, 135, 136, 149, 159, 177, 181, 188, 189, 198, 201, 204, 207, 209, 220, 227, 228, 232, 240, 244, 255, 255, 267, 271, 295, 295, 320, 324, 325, 348, 358, 370, 375, 391, 395, 409, 418, 419, 431, 435, 458, 468, 493, 518, 533, 543], "ζ = 1/4*": [52, 54, 59, 87, 104, 104, 112, 114, 120, 141, 146, 147, 159, 161, 162, 175, 181, 182, 189, 199, 204, 207, 212, 218, 221, 227, 233, 249, 255, 257, 274, 298, 303, 306, 314, 325, 329, 331, 334, 349, 356, 368, 397, 409, 419, 434, 435, 436, 469, 484, 499, 510, 523, 545], "ζ = 1/2": [24, 24, 75, 75, 89, 89, 106, 106, 112, 112, 159, 159, 164, 164, 166, 166, 178, 178, 179, 179, 208, 208, 212, 212, 226, 226, 233, 233, 262, 262, 312, 312, 317, 317, 324, 324, 333, 333, 339, 339, 350, 350, 408, 408, 418, 418, 434, 434, 483, 483, 496, 496, 510, 510]}, "(0, 0, ζ)": {"ζ = 0": [0, 0, 0, 57, 57, 61, 98, 98, 128, 133, 133, 148, 159, 177, 177, 189, 189, 197, 201, 201, 205, 207, 207, 227, 229, 230, 238, 238, 254, 258, 268, 268, 294, 294, 324, 324, 348, 359, 370, 381, 391, 404, 409, 409, 419, 419, 435, 435, 458, 468, 469, 495, 519, 536], "ζ = 1/4*": [-18, -18, 54, 54, 55, 70, 107, 107, 113, 134, 134, 152, 164, 172, 175, 175, 184, 184, 202, 202, 210, 210, 211, 212, 234, 241, 244, 244, 256, 260, 265, 265, 286, 286, 329, 329, 350, 358, 371, 378, 392, 401, 407, 407, 420, 420, 435, 435, 460, 466, 472, 489, 523, 535], "ζ = 1/2": [-25, -25, 51, 51, 90, 90, 108, 108, 116, 116, 133, 133, 172, 172, 179, 179, 183, 183, 193, 193, 203, 203, 215, 215, 251, 251, 252, 252, 255, 255, 260, 260, 278, 278, 332, 332, 355, 355, 373, 373, 396, 396, 407, 407, 421, 421, 434, 434, 463, 463, 480, 480, 530, 530]}}, "density_of_states": {"bin_width_cm-1": 40, "percent_of_modes": [1, 4, 10, 9, 14, 11, 8, 7, 12, 2, 10, 2, 6, 3], "percent_imaginary": 0.1}, "mean_frequency_cm-1": null, "zero_point_energy_meV_per_atom": null, "vibrational_entropy_J_per_K_mol_atoms": null, "isochoric_heat_capacity_J_per_K_mol_atoms": null}, "ground_state": {"method": "r²SCAN+U", "program": "our DFT code", "energy_above_hull_meV_per_atom": 21, "magnetic_order": "ferrimagnetic", "kind_of_order_is_decided_in_this_method": false}, "notes_on_the_results": {"notes": ["There are imaginary modes at 1 of the 6 wavevectors that were calculated. The lowest calculated mode is 25i cm⁻¹ at Z. It has 47% of its kinetic energy on F, 22% on Zn, 19% on Ni and 12% on Cu, and moves the atoms mostly perpendicular to c. F moves furthest. So the crystal would probably distort at 0 K, unless zero-point motion prevents it. Heat can make such a structure stable, which harmonic phonons can't show.", "The sums over the modes don't count as values, since they need every mode to be real. With every imaginary mode taken as a real one of the same size, the sums over the zone give a mean frequency of 266 cm⁻¹, a zero-point energy of 49.5 meV per atom, and at 298 K an entropy of 24.4 and a heat capacity of 21.3 J/(K·mol of atoms).", "The remaining notes are on the crystal's structure and ground state.", "The magnetic order is undecided, since the lowest states are too close to rank with confidence.", "The crystal has moments on Cu, which has no U, and in our tests on such compounds the gap in r²SCAN+U was typically a third of HSE06's."]}, "run_times": {"this_property": ["Our DFT code, r²SCAN+U single point, 75 runs (spin-polarised): from 38 s (18 atoms, 512 k-points) to 5.0 min (36 atoms, 256 k-points) on 16 vCPUs (AMD EPYC), summing to 4.4 h.", "Our DFT code, PBEsol+U single point, 5 runs (18 atoms, spin-polarised): from 14 s (32 k-points, light settings) to 45 s (192 k-points) on 4 vCPUs (AMD EPYC), summing to 1.8 min.", "Our DFT code, PBEsol+U search for the lowest filling of the orbitals, 2 runs (18 atoms, 16 k-points, spin-polarised, light settings): 12 to 36 s each on 4 vCPUs (AMD EPYC).", "Our DFT code, PBEsol+U relaxation (18 atoms, 75 k-points, spin-polarised, 5 steps): 23 s on 4 vCPUs (AMD EPYC).", "Our DFT code, PBEsol+U single point with band energies (18 atoms, 192 k-points, bands at 60 k-points, spin-polarised): 25 s on 16 vCPUs (AMD EPYC).", "Our DFT code, PBEsol+U single point with band energies (18 atoms, 192 k-points, bands at 18 k-points, spin-polarised): 55 s on 4 vCPUs (AMD EPYC).", "Our DFT code, PBEsol+U DFPT permittivity and Born charges with their ground state (18 atoms, 64 k-points, further k-points of its own for the field's response, spin-polarised): 39 s on 16 vCPUs (AMD EPYC).", "phonopy, phonon spectrum and thermal properties from given force constants (18 atoms): 4 s on 4 vCPUs (AMD EPYC).", "phonopy, phonon density of states from given force constants (18 atoms): 3 s on 4 vCPUs (AMD EPYC).", "phonopy, phonon dispersion from given force constants (18 atoms): 2 s on 4 vCPUs (AMD EPYC).", "Together these used 71 vCPU-hours."]}}